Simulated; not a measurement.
{"film": "fluorosilicate glass (SiOF) with 7% F", "guest": "Cs", "method": "Plane-wave PAW DFT in our DFT code, at Γ, in fixed periodic cells with one added atom of the guest. Many starts were proposed by a learned potential, and r²SCAN found every structure here, with a cutoff of 330 eV, coarse grids and a held total spin. Energies are single points at those structures, with a free spin and the program's search for lower electronic states, in r²SCAN, r²SCAN+rVV10 and PBEsol at 570 eV, and in HSE06 and DD-PBE0 at 510 eV. (The cutoffs are smooth, and the program's warnings quote their upper ends, 10% higher.) Another method may prefer another site, spin or path than r²SCAN's. DD-PBE0 is PBE0 with 1/ε∞ of exact exchange, here 0.48. A full shell with a wide gap was tested for a magnetic state only in r²SCAN. There is no spin–orbit coupling, and no thermal or zero-point term. A cell's highest filled and lowest empty Kohn–Sham levels are given where they lie at the guest, shifted for its images, which can put them outside the gap.", "cells": "The film is modelled by 5 periodic cells, with no surface, which were chosen from 12 for a low energy and a wide gap. Each was built from chosen groups, with no dangling bond, by Wooten, Winer and Weaire's bond switching on our own rough springs, at a chosen 2.1 g/cm³, so its chemistry is assumed, and a deposited film has more defects. The learned potential PET-MAD-S 1.6 then relaxed each, with or without a brief anneal, and kept whichever of 50 or more local disturbances lowered it, and r²SCAN+rVV10 relaxed it to zero stress. This record uses 3 of them.", "check_against_measurements": "We found no measured energy of solution or charge level to check these against. Ten ions' bonds in silica, two silicate glasses and As₂Se₃ were a mean of 3.7% from those in X-ray absorption, and mostly too long, which missed our mark of 3%. The measured ions have compensating charges nearby, which these lack, and six are in a glass of another composition.", "known_errors": "Cells scatter by a median 0.14 eV, and in 10 trials another seed's first search moved the stablest energy by a mean of 0.15 eV (each about 6% of a typical one), and at worst by 0.65 eV. In cells four times as large, 9 energies at charge +1 moved by a mean of 0.02 eV (about 1%), 16 at +2 by 0.10 eV (2%), and 10 at higher charges by 0.25 eV (5%), and at worst by 0.53 eV. About a tenth of charged sites have a potential that is centred away from the guest, and can be further off. VASP's r²SCAN, at the same structures, differed from 21 energies of solution by a mean of 0.04 eV (1.5%). A search twice as hard found a site over 0.1 eV lower for 16 of 81 charges, and ended that much higher for 3. Real films have rarer and deeper sites, and other defects, than a few small cells do, and their density may differ.", "film_alone": {"atoms_in_a_cell": {"Si": 36, "F": 8, "O": 68}, "density_g_per_cm3": 2.2, "r²SCAN_permittivity_at_Γ_as_a_median_of_three_cells": {"static": 3.58, "optical": 2.07}, "gap_at_Γ_eV": {"r²SCAN": 6.57, "r²SCAN+rVV10": 6.45, "PBEsol": 5.86, "HSE06": 7.68, "DD-PBE0": 10.86}}, "definitions": "An energy of solution is that of moving one atom from its own crystal (bcc Cs, relaxed in each semilocal method on a dense mesh), or from the vacuum, to the lowest site found in a cell. Any electrons go to or from the middle of that method's gap. A real contact sets another Fermi level, and each eV higher adds the charge × 1 eV, so a negative energy needn't mean that the metal dissolves. A charge is the whole cell's, and needn't be the guest's oxidation state. Its images are corrected by Kumagai and Oba's scheme. Charges from 0 to +1 were tried. A learned potential relaxed over 100 starts in a cell, in its voids and its bonds, and at each charge r²SCAN relaxed the lowest few and some others. The guest replaces no atom, so a slow reaction with the film could end lower. A charge has values only if r²SCAN leaves no loose electron, hole or spin in the film in at least half of the cells, though the film's own bonds may take up or give a pair of electrons. A level under 0 or over the gap lies in a band. Two of the film's atoms count as bonded up to 0.33 Å over their covalent radii's sum, unless both are Si, Ge, B or P and they share two or more N, O or C neighbours. A bond is listed as broken or made only if their distance also changes by over 0.5 Å, and a metal's contacts with metals, Si or Ge aren't listed.", "stablest_charge_at_mid-gap": {"r²SCAN": "+1", "r²SCAN+rVV10": "+1", "PBEsol": "+1", "HSE06": "+1", "DD-PBE0": "+1"}, "its_mean_energy_of_solution_eV": {"from_its_crystal": {"r²SCAN": -2.86, "r²SCAN+rVV10": -3.16, "PBEsol": -2.56}, "from_the_free_atom": {"r²SCAN": -3.53, "r²SCAN+rVV10": -3.92, "PBEsol": -3.34, "HSE06": -3.54, "DD-PBE0": -4.02}}, "references'_moments_μB": {"the_free_atom": 1.0}, "methods_agree_on": {"the_sign_from_its_crystal": true, "the_sign_from_the_free_atom": true}, "by_charge": {"+1": {"mean_from_its_crystal_eV": {"r²SCAN": -2.86, "r²SCAN+rVV10": -3.16, "PBEsol": -2.56}, "mean_from_the_free_atom_eV": {"r²SCAN": -3.53, "r²SCAN+rVV10": -3.92, "PBEsol": -3.34, "HSE06": -3.54, "DD-PBE0": -4.02}, "r²SCAN_lowest_sites": {"cell 1": {"from_its_crystal_eV": -2.92, "charge_correction_in_that_eV": 0.52, "film's_bonds_changed": "none", "neighbours_Å": "F 2.94, F 3.10, O 3.10, O 3.31, O 3.33, O 3.42, O 3.59, O 3.68", "guest's_Bader_charge_e": 0.95, "cell's_moment_μB": 0, "atoms_within_3.6_Å_of_the_guest_xyz": "F -0.51 2.73 -0.95; F 0.01 0.31 -3.09; O -1.05 -2.86 -0.60; O -2.79 0.17 1.78; O 2.74 1.29 -1.38; O -1.41 -1.95 2.42; O -2.45 -1.38 -2.23"}, "cell 2": {"from_its_crystal_eV": -2.88, "charge_correction_in_that_eV": 0.53, "film's_bonds_changed": "none", "neighbours_Å": "F 2.96, O 3.13, F 3.15, O 3.25, O 3.29, O 3.32, O 3.53, O 3.56", "guest's_Bader_charge_e": 0.94, "cell's_moment_μB": 0, "atoms_within_3.6_Å_of_the_guest_xyz": "F 1.95 -1.99 0.98; O -1.68 2.11 1.60; F -0.05 -1.44 2.80; O -1.50 -2.87 -0.10; O -0.55 -2.15 -2.43; O 0.12 3.31 0.13; O -1.82 0.01 -3.03; O -3.53 -0.10 0.42"}, "cell 3": {"from_its_crystal_eV": -2.77, "charge_correction_in_that_eV": 0.53, "film's_bonds_changed": "none", "neighbours_Å": "O 3.18, O 3.25, O 3.25, F 3.28, F 3.32, O 3.37, O 3.65, O 3.67", "guest's_Bader_charge_e": 0.95, "cell's_moment_μB": 0, "atoms_within_3.6_Å_of_the_guest_xyz": "O -2.27 -1.51 1.64; O 1.97 -1.97 -1.67; O 1.88 2.49 0.92; F -0.10 -2.78 1.73; F -1.45 2.32 -1.87; O 0.07 -1.12 -3.18"}}}}, "charges_with_no_value": {"0": "In r²SCAN an electron lies in the film, away from the guest, in most or all of the cells."}, "run_times": ["the guest's starting places, by geometry alone, 3 runs: 13 s each on 4 vCPUs (AMD EPYC).", "relaxations with a learned potential, and not DFT, 12 runs (113 atoms): 4 to 37 s each on one shared H100.", "relaxations at each charge, in r²SCAN at the searches' cutoff, in our DFT code, 3 runs (113 atoms): 566 to 971 s each on 8 vCPUs (AMD EPYC 9755, Intel Xeon).", "single points in r²SCAN, then r²SCAN+rVV10, then PBEsol, with the search for lower states, in our DFT code, 6 runs (112 to 113 atoms): 57 to 77 s each on 8 vCPUs (AMD EPYC).", "single points in HSE06, then DD-PBE0, with the search for lower states, in our DFT code, 3 runs (112 atoms): 13 to 17 s each on one H200.", "single points in HSE06, then DD-PBE0, with the search for lower states, in our DFT code, 3 runs (113 atoms): 16 to 19 s each on one H100.", "relaxations of the film with the guest taken out, in r²SCAN at the searches' cutoff, in our DFT code, 3 runs (112 atoms): 41 to 124 s each on 4 vCPUs (AMD EPYC, Intel Xeon).", "the free atom in r²SCAN, in our DFT code (1 atoms): 30 s on 8 vCPUs (AMD EPYC).", "the free atom in r²SCAN+rVV10, in our DFT code (1 atoms): 37 s on 8 vCPUs (AMD EPYC).", "the free atom in PBEsol, in our DFT code (1 atoms): 22 s on 8 vCPUs (AMD EPYC).", "the free atom in HSE06, in our DFT code (1 atoms): 32 s on 8 vCPUs (AMD EPYC).", "the free atom in DD-PBE0, in our DFT code (1 atoms): 54 s on 8 vCPUs (AMD EPYC).", "the guest's own crystal, relaxed in r²SCAN, in our DFT code (1 atoms): 26 s on 8 vCPUs (AMD EPYC).", "the guest's own crystal, relaxed in r²SCAN+rVV10, in our DFT code (1 atoms): 19 s on 8 vCPUs (AMD EPYC).", "the guest's own crystal, relaxed in PBEsol, in our DFT code (1 atoms): 12 s on 8 vCPUs (AMD EPYC)."]}